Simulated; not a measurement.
{"formula": "Zr4AgIn5", "space_group": "P4/mmm", "property": "optical response and colour of a metal", "method": {"name": "r²SCAN", "program": "dft", "known_error": "In our tests on 21 metals, its reflectance near 633 nm missed the measured one by 4 percentage points in the median, but by 19 to 28 in copper, TiN and AuAl₂, and in an earlier test by 38 in VN."}, "notes": ["The spectrum is that of independent particles, without local fields or spin–orbit coupling. The free electrons' damping isn't calculated, but taken as 0.1 eV. The transitions between bands are smeared by 0.1 eV, and their lifetimes, which would smooth peaks and dips, are left out.", "A reflectance is a flat surface's at normal incidence, and the colour is that of its mirror reflection in daylight. They and ε are means over polarisations. The film is free-standing and has that mean ε, and the sunlight is AM1.5G. The sphere is far smaller than the wavelength, and a value for a range is a mean over photon energy. The dip is the lowest clear local minimum from 390 to 750 nm, and its place is only rough.", "The lowest plasmon is taken as the first energy at which ε₁ rises through zero with an ε₂ under 2, or under 5 if that zero is sharp. The strongest peak of energy loss can lie far higher. Over 8 eV ε₁ often grazes zero, so the plasmon can be many eV wide, and another zero could have counted. Its energy hasn't been tested against measurement."], "values": {"unscreened_plasma_energy_of_free_electrons_eV": 4.46, "least_unscreened_plasma_energy_over_polarisations_eV": 3.34, "polarisation_of_plasmon_and_onset": "across c", "lowest_plasmon_eV": 14.02, "interband_onset_eV": null, "reflectance_percent": {"450 nm": 50, "550 nm": 49, "633 nm": 51, "650 nm": 51}, "permittivity_at_633_nm": {"ε1": 4.0, "ε2": 20}, "dip_in_reflectance": {"wavelength_nm": 550, "reflectance_percent": 49}, "interband_ε2": {"0.5 eV": 26, "0.75 eV": 22, "1 eV": 19, "1.25 eV": 24, "1.5 eV": 22, "2 eV": 19, "3 eV": 20, "5 eV": 8.9}, "colour_CIELAB": {"L*": 76, "a*": 1, "b*": -1, "C*": 2}, "sunlight_absorbed_by_an_opaque_piece_percent": 46, "daylight_through_a_10_nm_film_percent": 23, "width_of_hyperbolic_range_eV": 0.0, "absorption_of_a_small_sphere_in_water_um2_per_um3": {"400 to 700 nm": 12, "700 to 1350 nm": 5.7}, "mean_interband_ε2_from_800_to_2500_nm": 22}, "structure": {"cell": {"a": 3.168, "c": 21.415}, "sites": [["Zr", "2g", 0, 0, 0.192], ["Zr", "2g", 0, 0, 0.3972], ["Ag", "1a", 0, 0, 0], ["In", "1d", 0.5, 0.5, 0.5], ["In", "2h", 0.5, 0.5, 0.0915], ["In", "2h", 0.5, 0.5, 0.295]], "relaxed_in": "r²SCAN", "starting_structure": "a calculated one from the Alexandria database"}, "ground_state": {"method": "r²SCAN", "program": "dft", "energy_above_hull_meV_per_atom": 37, "magnetic_order": "none"}, "notes_on_the_results": {"notes": ["The free electrons' plasma energy is 4.46 eV (4.9 across c and 3.3 along c). The plasmon is given for light polarised across c, where the crystal conducts best. That polarisation's ε₁ first rises through zero at 1.13 eV, but with an ε₂ of 21 that is too damped to count as a plasmon. The lowest zero that is sharp, or has little loss, is the plasmon at 14.02 eV.", "For light polarised across c, the ε₂ of the transitions between bands is already over 1 at 0.3 eV, the lowest energy that is looked at, so no onset is given. A clear window, in which it stays under 1 just above the plasmon, is looked for only where the plasmon lies under 5 eV.", "The absorption of a small sphere of it in water has no strong, clear peak between 0.5 and 5 eV, but rises to 58 μm² per μm³ by 5 eV. The sphere's plasmon needs ε₁ near −3.5 and a small ε₂.", "From 3.03 eV to 3.48 eV, ε₁ is negative for one polarisation and positive for another, and that is the widest of several such stretches. But to count as hyperbolic it has to be larger in size than ε₂ in both, and no such range is 0.05 eV wide. Within that stretch it comes nearest at 3.16 eV, where ε is −2.0 + 20i across c and 1.5 + 15i along c."]}, "run_times": {"this_property": ["r²SCAN single point with independent-particle optics (10 atoms, 288 k-points, 144-point k-mesh for the optics, 150 bands, k·p interpolation between the k-points): 2.1 min on 4 vCPUs (AMD EPYC)."]}}